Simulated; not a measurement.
{"material": "amorphous La₅₁Hf₄₉ oxynitride with 12% N", "family": "amorphous high-κ oxides", "design": {"base": "Hf", "second": "La", "second_percent": 51, "third": null, "third_percent": 0, "fourth": null, "fourth_percent": 0, "nitrogen": 12}, "nominal_atomic_percent": {"Hf": 18.52, "La": 19.27, "N": 7.47, "O": 54.75}, "method": "One cell of this glass, which learned potentials quenched from the melt and DFT then relaxed. One cell's values scatter about the glass's. Springs kept the hot anions from pairing. So fast a quench leaves more disorder than a real glass has, and the composition may really crystallise or unmix. VASP then calculated the cells in r²SCAN+rVV10 at one k-point, without spin. A cell counts as relaxed if no force is over 0.15 eV/Å. A learned potential proposes how the ions follow a strain or a field, and directions in which it slides are pinned. That can leave one cell's modulus a fifth too high. The moduli are Voigt's averages, an upper bound. Neighbours are counted within 1.32 times the cation's usual distance to its three nearest anions, and their means are over the cations. The mean bond length averages each kind of bond's median. The formation energy is from the elements' crystals and molecules, whose runs had their own cutoff and k-meshes, with no correction. The electrons' responses are plain r²SCAN's. The spectrum is of independent electrons on a finer mesh, with the empty bands raised by HSE06's shift. Tauc's line is fitted where α is 30,000 to 200,000 per cm, and no gap is given where it ends well below the cells' lowest transitions. The index is at 633 nm, from ε∞ in a finite field, with that spectrum's dispersion.", "check_against_measurements": {"summary": "Against measurements on dense films and bulk glasses of oxides and oxynitrides, this method's mean error, and its root-mean-square error in a change, were: density 1% low and 5% (45 cases); Young's modulus 18% low and 21% (29 cases); index 1% high and 3% (34 cases); dielectric constant κ 3% low and 37% (76 cases); Tauc gap 13% low and 23% (31 cases, and 1 with no value). Over amorphous materials of all sorts, they were 1% high and 2% for 50 bond lengths, and 1% high and 13% for 53 coordination numbers. No formation energy or thermal conductivity was compared.", "properties": {"density": {"bar": "met", "least_change_taken_as_resolved": "12%"}, "Young's modulus": {"bar": "missed, with an error in a change of 21% (23% among films), against a bar of 11% and 64% for predicting no change", "least_change_taken_as_resolved": "26%"}, "refractive index": {"bar": "missed, with an error in a change of 4.1% among films, against a bar of 3.5% and 19% for predicting no change", "least_change_taken_as_resolved": "7%"}, "dielectric constant κ": {"bar": "missed, with an error in a change of 37% (45% among films), against a bar of 15% and 90% for predicting no change", "least_change_taken_as_resolved": "57%"}, "Tauc gap": {"bar": "missed, with an error in a change of 23%, against a bar of 9% and 39% for predicting no change", "least_change_taken_as_resolved": "26%"}, "mean bond length": {"bar": "missed, with an error in a change of 2.7% among films, against a bar of 2% and 22% for predicting no change", "least_change_taken_as_resolved": "4%"}, "mean coordination number": {"bar": "missed, with an error in a change of 13% (15% among films), against a bar of 10% and 69% for predicting no change", "least_change_taken_as_resolved": "17%"}}}, "known_limit": "In the comparison with measurements, five of nine films with much La or Zr had a calculated κ of 1.6 to 1.8 times the measured one, though two of LaLuO₃ had a third too little. So a rise in κ that comes from adding either may not be real.", "atoms_in_the_cell": {"Hf": 19, "La": 20, "N": 8, "O": 56}, "density_g_per_cm3": 7.84, "youngs_modulus_gpa": 120.696, "mean_coordination": 6.564, "mean_bond_length_angstrom": 2.33, "formation_energy_ev_per_atom": -3.466, "static_dielectric_constant": 22.871, "refractive_index": 2.175, "tauc_gap_ev": 3.961, "bulk_modulus_gpa": 100.456, "shear_modulus_gpa": 46.43, "electronic_dielectric_constant": 4.545, "hse06_gap_between_levels_at_gamma_ev": 3.88, "failures": [], "structure_from_the_learned_potential": {"cubic_cell_side_angstrom": 11.54, "positions_angstrom": {"Hf": [[5.783, 9.069, 9.876], [0.713, 7.887, 3.671], [3.299, 6.295, 3.796], [8.316, 7.169, 9.212], [0.977, 4.373, 1.794], [2.41, 10.538, 3.269], [11.086, 2.983, 5.773], [4.722, 0.369, 5.852], [6.825, 8.968, 7.156], [9.124, 6.47, 6.009], [2.172, 1.049, 0.732], [2.082, 5.028, 9.939], [9.15, 10.064, 9.275], [9.283, 4.271, 3.646], [4.692, 10.748, 0.908], [0.755, 5.751, 6.245], [0.597, 7.79, 9.089], [8.138, 10.076, 1.01], [11.432, 1.473, 9.239]], "La": [[8.668, 3.443, 0.32], [4.602, 3.808, 0.838], [9.099, 9.342, 4.009], [2.851, 7.656, 0.595], [11.536, 10.065, 0.66], [2.97, 2.886, 7.644], [10.306, 6.738, 0.541], [8.327, 1.199, 6.735], [2.737, 10.551, 8.876], [5.635, 4.114, 5.028], [6.121, 4.583, 9.11], [10.318, 4.519, 8.898], [2.322, 2.324, 4.048], [3.796, 6.974, 7.303], [10.493, 0.984, 3.273], [6.684, 6.811, 1.143], [6.771, 1.17, 2.859], [0.328, 10.754, 6.22], [6.013, 1.037, 9.779], [5.38, 8.823, 3.896]], "N": [[8.697, 11.232, 2.522], [10.467, 4.929, 5.495], [6.398, 7.418, 8.561], [1.308, 0.589, 2.451], [7.151, 10.416, 8.783], [4.642, 10.98, 2.959], [0.458, 9.872, 3.906], [1.898, 7.018, 5.253]], "O": [[0.636, 7.983, 1.504], [5.855, 10.154, 5.802], [10.982, 4.454, 0.66], [5.028, 8.732, 0.274], [10.285, 11.402, 8.402], [7.928, 5.22, 4.818], [11.002, 6.749, 7.477], [7.65, 8.006, 5.494], [10.435, 7.456, 4.577], [2.63, 7.036, 9.712], [2.867, 8.483, 3.15], [1.189, 9.164, 10.443], [0.194, 6.008, 10.095], [10.18, 8.266, 9.875], [9.633, 8.74, 1.529], [4.766, 4.701, 7.201], [10.447, 2.466, 7.548], [4.766, 6.745, 5.118], [4.029, 2.284, 5.568], [9.63, 11.093, 5.463], [3.569, 4.362, 3.819], [0.425, 1.295, 5.132], [3.75, 3.836, 9.748], [1.414, 5.982, 2.836], [2.868, 11.264, 5.149], [5.563, 5.613, 11.211], [8.781, 5.446, 2.029], [9.936, 2.525, 10.162], [4.597, 6.637, 2.234], [2.628, 10.429, 0.977], [4.59, 9.11, 8.118], [7.618, 8.435, 10.837], [1.39, 9.012, 7.688], [9.273, 2.484, 4.942], [9.441, 10.775, 11.108], [7.06, 8.837, 2.378], [4.358, 0.693, 7.775], [11.438, 3.454, 3.328], [5.952, 3.314, 2.699], [4.579, 10.706, 10.255], [2.354, 5.264, 0.381], [1.438, 3.747, 5.917], [1.96, 5.44, 7.845], [8.808, 8.569, 7.736], [6.466, 1.298, 5.221], [0.969, 3.311, 9.321], [6.497, 2.974, 11.029], [6.599, 11.359, 0.516], [6.972, 2.456, 8.186], [4.167, 1.197, 0.417], [8.672, 5.599, 10.502], [0.85, 0.618, 10.835], [8.835, 2.657, 2.441], [2.326, 2.908, 1.534], [8.47, 5.672, 7.782], [1.397, 0.807, 7.979]]}}, "structure_relaxed_by_dft": {"cubic_cell_side_angstrom": 11.498, "positions_angstrom": {"Hf": [[5.792, 9.062, 9.843], [0.72, 7.873, 3.645], [3.266, 6.26, 3.741], [8.354, 7.141, 9.145], [0.95, 4.332, 1.79], [2.411, 10.49, 3.255], [11.029, 2.991, 5.722], [4.681, 0.362, 5.786], [6.772, 8.978, 7.144], [8.997, 6.411, 5.995], [2.209, 1.034, 0.69], [2.113, 5.004, 9.925], [9.127, 10.033, 9.267], [9.171, 4.222, 3.646], [4.715, 10.706, 0.934], [0.623, 5.834, 6.16], [0.63, 7.673, 9.01], [8.149, 10.031, 1.016], [11.396, 1.455, 9.186]], "La": [[8.614, 3.421, 0.32], [4.58, 3.82, 0.918], [9.092, 9.287, 4.025], [2.894, 7.632, 0.537], [0.061, 9.995, 0.617], [2.942, 2.822, 7.618], [10.294, 6.708, 0.554], [8.272, 1.195, 6.733], [2.721, 10.495, 8.836], [5.574, 4.106, 5.015], [6.055, 4.615, 9.069], [10.313, 4.488, 8.91], [2.275, 2.318, 4.004], [3.685, 6.994, 7.234], [10.482, 0.935, 3.25], [6.704, 6.764, 1.105], [6.775, 1.183, 2.861], [0.326, 10.707, 6.201], [5.939, 1.085, 9.761], [5.399, 8.731, 3.883]], "N": [[8.639, 11.167, 2.57], [10.348, 4.916, 5.388], [6.411, 7.419, 8.572], [1.33, 0.584, 2.414], [7.137, 10.449, 8.751], [4.646, 10.933, 2.998], [0.424, 9.868, 3.83], [1.917, 7.03, 5.236]], "O": [[0.68, 7.931, 1.479], [5.847, 10.142, 5.752], [10.928, 4.396, 0.642], [5.067, 8.711, 0.282], [10.265, 11.361, 8.365], [7.803, 5.167, 4.81], [10.788, 6.712, 7.487], [7.587, 7.961, 5.481], [10.486, 7.44, 4.704], [2.787, 6.946, 9.703], [2.849, 8.424, 3.136], [1.291, 9.04, 10.379], [0.229, 5.983, 10.136], [10.216, 8.247, 9.829], [9.642, 8.704, 1.565], [4.614, 4.714, 7.198], [10.41, 2.486, 7.52], [4.73, 6.654, 5.07], [3.973, 2.277, 5.511], [9.592, 11.032, 5.472], [3.547, 4.313, 3.633], [0.427, 1.3, 5.134], [3.723, 3.748, 9.719], [1.316, 5.924, 2.885], [2.819, 11.198, 5.141], [5.49, 5.613, 11.176], [8.76, 5.432, 2.039], [9.908, 2.481, 10.136], [4.617, 6.63, 2.233], [2.665, 10.378, 0.98], [4.625, 9.108, 8.04], [7.668, 8.474, 10.761], [1.441, 8.911, 7.631], [9.217, 2.446, 4.92], [9.471, 10.75, 11.1], [7.062, 8.765, 2.355], [4.319, 0.703, 7.717], [11.421, 3.387, 3.34], [6.066, 3.392, 2.708], [4.54, 10.677, 10.239], [2.34, 5.241, 0.409], [1.376, 3.85, 5.962], [1.689, 5.698, 7.892], [8.763, 8.588, 7.717], [6.417, 1.342, 5.197], [0.981, 3.304, 9.261], [6.451, 2.989, 11.023], [6.618, 11.312, 0.505], [6.913, 2.49, 8.154], [4.212, 1.204, 0.479], [8.638, 5.608, 10.497], [0.916, 0.569, 10.734], [8.852, 2.597, 2.401], [2.296, 2.879, 1.465], [8.375, 5.598, 7.766], [1.399, 0.791, 7.923]]}}, "run_times": ["melt and quench on the learned potential PET-MAD-S 1.6 (with VASP's single points, to correct its pressure), 6 runs (98 to 103 atoms): 4,439 to 13,623 s each on 4 vCPUs (AMD EPYC, Intel Xeon).", "r²SCAN+rVV10 relaxation in VASP, 6 runs (98 to 103 atoms): 853 to 8,049 s each on 16 vCPUs (AMD EPYC, Intel Xeon).", "r²SCAN response to a field in VASP, 4 runs (98 to 103 atoms): 2,945 to 4,804 s each on 16 vCPUs (AMD EPYC, Intel Xeon).", "r²SCAN+rVV10 force constants in VASP, 4 runs (98 to 103 atoms): 952 to 2,969 s each on 16 vCPUs (AMD EPYC).", "r²SCAN+rVV10 elastic constants in VASP, 6 runs (98 to 103 atoms): 1,770 to 2,801 s each on 16 vCPUs (AMD EPYC, Intel Xeon).", "HSE06 levels in VASP, 4 runs (98 to 103 atoms): 501 to 574 s each on 16 vCPUs (AMD EPYC, Intel Xeon).", "r²SCAN optical spectrum in VASP, 4 runs (98 to 103 atoms): 952 to 1,509 s each on 16 vCPUs (AMD EPYC, Intel Xeon).", "r²SCAN response to a field in VASP (again, by damped steps, as the Born charges had missed their sum rule) (103 atoms): 4,392 s on 16 vCPUs (AMD EPYC)."]}